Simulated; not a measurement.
{"formula": "SrPbI4", "space_group": "P2/m", "property": "relaxed structure and formation energy", "method": {"name": "r²SCAN+rVV10", "program": "dft", "known_error": "On layered crystals in our tests, it missed measured formation enthalpies by 0.08 eV per atom and volumes by 1.9% on average. Its competing phases and elements may have used any of our builds. Put on one zero, their energies agreed within 0.13 meV per atom in nine of ten, but about one magnetic run in fifty ended in another state."}, "notes": ["A learned potential took the relaxation's first steps, and DFT finished it. No distortion of lower symmetry was looked for, except any that an order of spins or orbitals brings, so the crystal may be unstable against one.", "The values with spin–orbit coupling rest on a further run, with no atom moved. All the others leave it out. In our tests on four compounds of Pb, formation energies lay 0.12 eV per atom below measured enthalpies on average without the coupling, and 0.03 below with it.", "The hull is built from a list of measured and predicted phases of these elements, in the same method. Most of those were relaxed by a learned potential and then loosely by DFT, which in a few left the potential's cell as it was.", "Without spin–orbit coupling, which lowers free atoms of Tl, Pb, Bi and Po, the cohesive energy is too high.", "A label such as I1 counts that element's sites, in the structure's order.", "The formation energy is relative to fcc Sr (ferromagnetic in r²SCAN+rVV10, unlike the real metal; the moments lower that metal by about 8 meV per Sr atom), fcc Pb and solid I₂.", "Without spin–orbit coupling, the gap in r²SCAN+rVV10 of a halide of Tl or Pb is typically about 10% too narrow.", "With spin–orbit coupling a gap in r²SCAN+rVV10 is usually too narrow, so it needn't be nearer the real one than the gap without."], "structure": {"cell": {"a": 6.992, "b": 4.652, "c": 8.087, "beta": 90.17}, "sites": [["Sr", "1a", 0, 0, 0], ["Pb", "1f", 0, 0.5, 0.5], ["I", "2m", 0.2616, 0, 0.3365], ["I", "2n", 0.2636, 0.5, 0.8302]], "relaxed_in": "r²SCAN+rVV10", "before_relaxation": {"source": "a calculated one from the Alexandria database", "space_group": "P2/m", "cell": {"a": 7.555, "b": 4.753, "c": 8.235, "beta": 90.23}, "sites": [["Sr", "1a", 0, 0, 0], ["Pb", "1f", 0, 0.5, 0.5], ["I", "2m", 0.2405, 0, 0.3369], ["I", "2n", 0.2416, 0.5, 0.831]]}}, "values": {"formation_energy_eV_per_atom": -1.331, "energy_above_hull_meV_per_atom": 7, "cohesive_energy_eV_per_atom": 3.14, "band_gap_eV": 3.18, "gap_is_direct": false, "least_direct_gap_eV": 3.33, "density_g_per_cm3": 5.07, "volume_Å3_per_atom": 43.84, "magnetic_order": "none", "formation_energy_with_spin_orbit_eV_per_atom": -1.277, "band_gap_with_spin_orbit_eV": 2.53, "least_direct_gap_with_spin_orbit_eV": 2.58, "dimensions_of_bonding": 2, "is_polar": false, "nearest_neighbours_Å": {"Pb–I": 3.24, "Sr–I": 3.27}, "neighbours": {"Sr": "6 I at 3.27 Å [SrI₆ octahedron]", "Pb": "6 I at 3.24 Å [PbI₆ octahedron]", "I1": "2 Pb at 3.24 Å and 1 Sr at 3.27 Å", "I2": "1 Pb at 3.24 Å and 2 Sr at 3.27 Å"}, "lowest_mixture_of_other_formulas": [{"formula": "PbI2", "space_group": "P6_3mc", "share_of_atoms": 0.5, "formation_energy_eV_per_atom": -0.732, "structure_is_from": "the Materials Project"}, {"formula": "SrI2", "space_group": "Pnma", "share_of_atoms": 0.5, "formation_energy_eV_per_atom": -1.944, "structure_is_from": "the Materials Project"}], "energy_above_that_mixture_meV_per_atom": 7}, "notes_on_the_results": {"notes": ["Through its 6 I, Sr shares edges with 2 Sr and 4 Pb. Through its 6 I, Pb shares edges with 4 Sr and 2 Pb.", "The strongest bonds, judged by their lengths, form layers, and the shortest contact between those is I–I at 4.25 Å.", "Another structure of this formula, one from Alexandria in space group C2/m, is level with the crystal, and has nearly the same volume.", "No moments survive from a start with parallel spins.", "The band gap is indirect, from the zone-boundary point k = (0.5, 0.5, 0) to Γ. The least direct gap lies at the zone-boundary point k = (0, 0, 0.5). Here k is in the reciprocal axes of the conventional cell."]}, "run_times": {"relaxation_and_ground_state": ["The learned potential PET-MAD, first guess at the structure, which DFT may not use (6 atoms): 11 s on 4 vCPUs (Intel Xeon).", "r²SCAN+rVV10 single point, 2 runs (6 atoms): 5 s (24 k-points) and 13 s (48 k-points, spin-polarised) on 4 vCPUs (AMD EPYC).", "r²SCAN+rVV10 relaxation (6 atoms, 48 k-points, 6 steps): 17 s on 4 vCPUs (AMD EPYC).", "r²SCAN+rVV10 relaxation (6 atoms, 144 k-points, 2 steps): 6 s on 16 vCPUs (AMD EPYC).", "r²SCAN+rVV10 single point with band energies (6 atoms, 48 k-points, bands at 100 k-points): 7 s on 16 vCPUs (AMD EPYC).", "r²SCAN+rVV10 single point with band energies (6 atoms, 48 k-points, bands at 40 k-points): 12 s on 4 vCPUs (AMD EPYC).", "r²SCAN+rVV10+SOC single point with band energies, 2 runs (6 atoms, 24 k-points): 6 s (bands at 13 k-points) and 6 s (with a search for the band edges over many further k-points) on 16 vCPUs (AMD EPYC).", "Together these used 11 vCPU-minutes."]}}